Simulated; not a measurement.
{"formula": "CaAg2F6", "space_group": "P-1", "property": "effective masses", "method": {"name": "r²SCAN+rVV10 without spin–orbit coupling or phonons, as the bare bands' conductivity masses, averaged over each edge's carriers at 300 K", "program": "The DFT code and BoltzTraP2 26.3.1", "known_error": "We have no test on magnets or on bands as narrow as its electrons' and holes', whose masses depend strongly on the functional, and whose real carriers often hop as small polarons."}, "notes": ["A carrier's mass is the harmonic mean over directions.", "The distance to the next band is the least at one k-point, among the states within 0.1 eV of the edge.", "The moments are held in their order, which a real crystal may have lost at 300 K. Another order, even of nearly the same energy, can halve or double a heavy mass.", "Values are capped at 50 mₑ. A heavier mass is only rough, and the interpolation's noise can make it far too light.", "The remaining notes are on the crystal's structure and ground state.", "A non-collinear magnetic order, of which none was calculated, may be lower.", "Without a U, the gap in r²SCAN+rVV10 of a compound with moments on an open d shell can be several times too narrow.", "r²SCAN+rVV10 can choose the wrong magnetic order, or give one to a crystal that really has none."], "caution": "Some of these results are doubtful; see the notes after them.", "structure": {"cell": {"a": 3.901, "b": 5.446, "c": 6.263, "alpha": 105.08, "beta": 105.42, "gamma": 97.68}, "sites": [["Ag", "2i", 0.3488, 0.3353, 0.6681], ["Ca", "1a", 0, 0, 0], ["F", "2i", 0.1332, 0.8844, 0.3377], ["F", "2i", 0.1941, 0.3868, 0.3277], ["F", "2i", 0.4683, 0.7577, 0.0144]], "relaxed_in": "r²SCAN+rVV10", "starting_structure": "a calculated one from the Alexandria database"}, "values": {"electron_mass_mₑ": 32, "electron_masses_by_direction_mₑ": {"at 16° from [11−1]": 21, "at 20° from the normal to the bc plane": 30, "at 13° from the normal to the ac plane": "over 50"}, "electron_density_of_states_mass_mₑ": 21, "effective_density_of_conduction_states_at_300_K_per_cm3": 2.3e+21, "distance_to_the_next_conduction_band_of_its_spin_eV": 0.0, "hole_mass_mₑ": 7.0, "hole_masses_by_direction_mₑ": {"along a": 2.4, "at 4° from the normal to the ab plane": "over 50", "at 9° from b": "over 50"}, "hole_density_of_states_mass_mₑ": 11, "effective_density_of_valence_states_at_300_K_per_cm3": 9e+20, "distance_to_the_next_valence_band_of_its_spin_eV": 0.03}, "ground_state": {"method": "r²SCAN+rVV10", "program": "dft", "energy_above_hull_meV_per_atom": 52, "magnetic_order": "antiferromagnetic"}, "notes_on_the_results": {"notes": ["Electrons: 20.8 mₑ at 16° from [11−1], 29.6 at 20° from the normal to the bc plane and 84 at 13° from the normal to the ac plane, with a harmonic mean of 32.1. Their density-of-states mass, with all bands and valleys, is 20.6 mₑ. At the edge's own wavevector, the next band of its spin lies 0.07 eV higher. Among the states within 0.1 eV of the edge, that vertical distance falls to zero.", "Holes: 2.44 mₑ along a, 89 at 4° from the normal to the ab plane and 190 at 9° from b, with a harmonic mean of 7.04. Their density-of-states mass, with all bands and valleys, is 10.9 mₑ. At the edge's own wavevector, the next band of its spin lies 0.14 eV lower. Among the states within 0.1 eV of the edge, that vertical distance falls to about 0.03 eV.", "The gap of these bands, 1.09 eV, is well under HSE06's, 2.85, so their edges may be other states than the real ones, or have other shapes.", "The magnetic cell is twice as large as the crystal's primitive cell. That folds the bands, so the next band can be the same one, brought from another wavevector.", "The remaining notes are on the crystal's structure and ground state.", "The crystal's relaxation began in space group C2/m with 9 atoms in the primitive cell, and didn't keep that symmetry."]}, "run_times": {"this_property": ["r²SCAN+rVV10 single point with band energies, 4 runs (18 atoms, 180 k-points, spin-polarised): from 35 s (bands at 127 k-points) to 3.0 min (bands at 320 k-points) on 16 vCPUs (Intel Xeon), summing to 5.3 min.", "r²SCAN+rVV10 single point with band energies (18 atoms, 180 k-points, bands at 2 k-points, spin-polarised): 82 s on 4 vCPUs (Intel Xeon).", "BoltzTraP2, band interpolation and Boltzmann transport (18 atoms, 16 bands, 386 irreducible k-points): 12 s on 4 vCPUs (AMD EPYC).", "Together these used 91 vCPU-minutes."]}}